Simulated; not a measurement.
{"formula": "Rb4KF5", "space_group": "I4/m", "property": "refractive index and optical absorption", "method": {"name": "r²SCAN by independent particles, moved to HSE06's gap, without excitons, local fields, phonons or spin–orbit coupling", "program": "dft", "known_error": "In our tests on 54 crystals with direct gaps over 1.2 eV, it missed the refractive index measured below the gap by 3% on average, while Abbe numbers were about a quarter too high, and absorption near the edge was often only half the measured."}, "notes": ["The onsets rest on HSE06's gap, which is too narrow in such halides, and leave out excitons, which lower a real edge and so take back part of that error. In our tests on five, that gap lay from 1.5 eV under the measured edge of absorption to 0.3 above it.", "The remaining notes are on the crystal's structure and ground state.", "The gap of a halide in r²SCAN is typically 25 to 35% too narrow, by our tests."], "structure": {"cell": {"a": 8.812, "c": 5.583}, "sites": [["Rb", "8h", 0.2011, 0.4017, 0], ["K", "2a", 0, 0, 0], ["F", "2b", 0, 0, 0.5], ["F", "8h", 0.0962, 0.7099, 0]], "relaxed_in": "r²SCAN", "starting_structure": "a calculated one, made by putting other elements into a structure from the Materials Project or the Crystallography Open Database and relaxing it with the learned potential PET-OMat"}, "values": {"refractive_index_at_long_wavelengths": 1.43, "electronic_permittivity": 2.03, "refractive_index_at_589_nm": 1.43, "birefringence_at_long_wavelengths": 0.0, "birefringence_at_589_nm": 0.0, "abbe_number": 95, "onset_of_direct_absorption_at_1_per_μm_eV": 7.83, "onset_above_band_gap_eV": 0.12, "onset_of_direct_absorption_at_10_per_μm_eV": 8.76, "direct_absorption_at_589_nm_per_μm": 0, "efficiency_of_an_ideal_solar_cell_0.5_μm_thick_by_direct_absorption_percent": 0.0}, "ground_state": {"method": "r²SCAN", "program": "dft", "energy_above_hull_meV_per_atom": 5, "magnetic_order": "none"}, "notes_on_the_results": {"notes": ["Every transition is moved up by 1.29 eV, which makes the least direct gap 7.75 eV, as in HSE06. The band gap in HSE06 is 7.71 eV, and without phonons nothing is absorbed between the two.", "The transition across r²SCAN's least direct gap, at Γ, is forbidden or nearly so: its Kane energy 2|p|²/m is under 0.01 eV. The first transition at that point whose mean Kane energy is 1 eV or more lies 0.07 eV higher.", "Up to 15 eV, the mean ε₂, smoothed by 0.1 eV, has peaks of 1.4 at 11.8 eV and 1.4 at 13.4 eV."]}, "run_times": {"this_property": ["HSE06 single point with band energies (10 atoms, 45 k-points, bands at 5 k-points): 13 s on 16 vCPUs (AMD EPYC).", "r²SCAN single point with independent-particle optics (10 atoms, 96 k-points, 48-point k-mesh for the optics, 85 bands, k·p interpolation between the k-points): 34 s on 4 vCPUs (AMD EPYC).", "r²SCAN single point with independent-particle optics (10 atoms, 96 k-points, 1 k-point for the optics, 27 empty bands): 11 s on 4 vCPUs (AMD EPYC).", "Together these used 6.5 vCPU-minutes."]}}